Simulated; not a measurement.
{"formula": "YSc5N6", "space_group": "C2/m", "property": "point defect", "of": {"defect": "S on N's site", "site": ["N", "4i", 0.2582, 0, 0.7446]}, "method": {"name": "r²SCAN supercell at one k-point, searched from several starting structures in PBEsol, relaxed in VASP, given its energies by single points in our DFT code, corrected for its size, and set against HSE06's band edges", "program": "VASP 6.6.1 for the supercells' structures, with our DFT code for their energies, our DFT code for the band edges and the permittivity, and pydefect 0.10.1 for the correction", "known_error": "Twenty donors' levels were 0.15 eV from measured ones on average, but the seven deeper than 0.1 eV were 0.4 off and the worst 1.4; formation energies were 0.5 eV off for Schottky and Frenkel pairs, nearly all in halides, and a like calculation of neutral oxygen vacancies was 0.8 eV off. All those tests but the oxygen vacancies' had VASP's energies for the supercells, and not our DFT code's. The cells weren't relaxed again in our DFT code, which would usually change the energies only slightly."}, "notes": ["Charges from +1 to −1 were calculated, in a supercell of 72 atoms whose images lie 9.7 Å apart. There, at one mean-value k-point, away from Γ, VASP relaxed eleven defect structures with PBEsol, and then, with r²SCAN, the best at each charge that the defect held. A relaxation stops, often at its first step in the second functional, once it is predicted to gain under 4 meV more in the first or 8 meV in the second, and that gain is counted. One that runs out of steps may have up to 50 meV left. The size correction (after Kumagai and Oba) uses a static permittivity of 61 to 68 by axis. Of two sites it is on the one that is lowest at a charge of +1, by 0.04 eV in PBEsol. Its other charges were started only there, and on another site its levels may differ.", "N₂ is taken as no richer than at 1000 K and 1 bar, and all else is at 0 K.", "Only the nearest neighbours are listed, so longer bonds may be left out."], "caution": "Some of these results are doubtful; see the notes after them.", "values": {"host_band_gap_eV": 0.95, "stable_charges": [1, 0], "further_charges_may_be_stable": true, "transition_levels": [{"charges": "+1/0", "above_valence_band_eV": 0.95, "below_conduction_band_eV": 0.0, "kind": "shallow donor"}], "formation_energy_with_fermi_level_at_valence_band_top_eV": {"+1": 0.4, "0": 1.35}, "formation_energy_with_fermi_level_in_mid_gap_eV": 0.88, "growth_for_these_energies": {"favours_the_defect": "most", "chemical_potentials_from_elements_at_0_K_eV": {"S": -4.54, "N": -3.92}, "in_equilibrium_with": ["the phases into which the crystal would decompose, in its place", "solid YN from the Materials Project", "solid Y₃N₂S from OQMD"]}}, "structure": {"cell": {"a": 5.6, "b": 9.701, "c": 5.595, "beta": 109.46}, "sites": [["Y", "2a", 0, 0, 0], ["Sc", "2d", 0, 0.5, 0.5], ["Sc", "4g", 0, 0.3337, 0], ["Sc", "4h", 0, 0.1689, 0.5], ["N", "4i", 0.2582, 0, 0.7446], ["N", "8j", 0.2434, 0.3284, 0.7453]], "relaxed_in": "r²SCAN", "starting_structure": "a calculated one from the Alexandria database"}, "ground_state": {"method": "r²SCAN", "program": "our DFT code", "energy_above_hull_meV_per_atom": 39, "magnetic_order": "none"}, "notes_on_the_results": {"notes": ["Aligned by the mean electrostatic potential, HSE06's valence-band top lies 0.40 eV below r²SCAN's, and its conduction-band bottom 0.18 eV above r²SCAN's, whose gap is 0.37 eV with the supercell's settings. Unless it is said below, a deep level stays put while those edges move, so its depth changes by that edge's shift.", "The formation energies and levels are from single points in our DFT code with r²SCAN, at the same k-point, on the structures that VASP relaxed: the perfect cell's and the defect's at a charge of +1. The elements' energies are our DFT code's too, as the chemical potentials are. The structures, the spins, the orbitals that decide which states count and the band masses are VASP's. So are r²SCAN's own gap and band edges above.", "The level (+1/0) is shallow: no deeper state of its electron was found by a search that began in PBEsol, and a hydrogen-like model with a calculated band mass of 0.25 free-electron masses binds it by under 0.01 eV.", "At a charge of +1, it has 5 Sc at 2.40 to 2.46 Å and 1 Y at 2.52 Å, where N had 5 Sc at 2.22 to 2.31 Å and 1 Y at 2.35 Å.", "These energies put the crystal 39 meV per atom above its competing phases of other formulas, so it is taken as level with them, which narrows the chemical potentials' range or fixes them.", "At a charge of −1 the extra electrons spread widely from each of the search's usual starting structures that settled in PBEsol, whose conduction band lies too low. So four distorted starting structures were relaxed again at a k-point where that band lies 0.75 eV higher. None gave a settled structure with those electrons localised in the gap. A DX centre isn't ruled out.", "The remaining notes are on the crystal's structure and ground state.", "In r²SCAN, a gap as narrow as this crystal's is often half the real one, or less."]}, "run_times": {"this_property": ["Our DFT code, r²SCAN single point (12 atoms, 4×4×4 k-mesh): 7 s on 4 vCPUs (Intel Xeon 6975P-C).", "Our DFT code, HSE06 single point with band energies (12 atoms, 5×5×5 k-mesh, bands at 2 k-points): 1.9 min on 16 vCPUs (Intel Xeon).", "Our DFT code, r²SCAN single point with band energies (12 atoms, 135 k-points, bands at 4 k-points): 12 s on 4 vCPUs (Intel Xeon 6975P-C).", "Our DFT code, r²SCAN DFPT Γ-point phonons, permittivity and Born charges with their ground state (12 atoms, 180 k-points, 8×8×8 k-mesh for the density and further k-points of its own for the field's response): 1.9 min on 16 vCPUs (AMD EPYC).", "pydefect, finite-size charge corrections, 10 runs: 2 to 3 s each on 4 vCPUs (AMD EPYC), summing to 21 s.", "Our DFT code, r²SCAN single point, 2 runs (72 atoms, 1 k-point): 20 s and 26 s (charged cell) on 4 vCPUs (Intel Xeon).", "Its runs, timed or not, include those on the perfect crystal, and any on an element, but not those behind its hull of competing phases."]}}